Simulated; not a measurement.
{"material": "amorphous Ge₅₀Se₂₇Te₂₃", "family": "selector and phase-change alloys", "design": {"base": "Ge", "second": "Te", "second_percent": 23, "third": "Se", "third_percent": 27, "fourth": null, "fourth_percent": 0}, "nominal_atomic_percent": {"Ge": 50.0, "Se": 27.0, "Te": 23.0}, "method": "One cell of this glass, which learned potentials quenched from the melt and DFT then relaxed. One cell's values scatter about the glass's. The melts were cooled under a load, which was chosen to bring six trial glasses near their measured densities. So fast a quench leaves more disorder than a real glass has, and the composition may really crystallise or unmix. VASP then calculated the cells in r²SCAN+rVV10 at one k-point, without spin. A cell counts as relaxed if no force is over 0.15 eV/Å. A learned potential proposes how the ions follow a strain or a field, and directions in which it slides are pinned. That can leave one cell's modulus a fifth too high. The moduli are Voigt's averages, an upper bound. Neighbours are counted within 0.4 Å of the sum of their covalent radii but not across four-membered rings, and their means are over the atoms. The mean bond length averages each kind of bond's median. The formation energy is from the elements' crystals and molecules, whose runs had their own cutoff and k-meshes, with no correction. The electrons' responses are plain r²SCAN's. The spectrum is of independent electrons on a finer mesh, with the empty bands raised by HSE06's shift. Tauc's line is fitted where α is 100,000 to 400,000 per cm. The index is at 1550 nm, from that spectrum alone. The index leaves out the defects' absorption, below the Tauc gap or under 0.25 eV in r²SCAN. A nearly gapless cell's index can be a fifth from the others'.", "check_against_measurements": {"summary": "Against measurements on chalcogenide films and glasses, this method's mean error, and its root-mean-square error in a change, were: density 3% low and 4% (32 cases, and 1 with no value); Young's modulus 14% low and 20% (32 cases); index 7% high and 11% (18 cases); dielectric constant κ 4% high and 24% (8 cases, and 2 with no value); Tauc gap 22% low and 29% (27 cases). Over amorphous materials of all sorts, they were 1% high and 2% for 50 bond lengths, and 1% high and 13% for 53 coordination numbers. Between like materials the Tauc gap did no better than predicting no change. There were too few cases to judge dielectric constant κ. No formation energy or thermal conductivity was compared.", "properties": {"density": {"bar": "met", "least_change_taken_as_resolved": "10%"}, "Young's modulus": {"bar": "missed, with an error in a change of 20%, against a bar of 13% and 44% for predicting no change", "least_change_taken_as_resolved": "22%"}, "refractive index": {"bar": "missed, with an error in a change of 11%, against a bar of 3.5% and 22% for predicting no change", "least_change_taken_as_resolved": "13%"}, "mean bond length": {"bar": "missed, with an error in a change of 2.7% among films, against a bar of 2% and 22% for predicting no change", "least_change_taken_as_resolved": "4%"}, "mean coordination number": {"bar": "missed, with an error in a change of 13% (15% among films), against a bar of 10% and 69% for predicting no change", "least_change_taken_as_resolved": "17%"}}, "failed": {"Tauc gap, between like materials": "an error in a change of 29%, against a bar of 9% and 24% for predicting no change"}}, "atoms_in_the_cell": {"Ge": 50, "Se": 27, "Te": 23}, "density_g_per_cm3": 5.194, "youngs_modulus_gpa": 29.585, "mean_coordination": 3.02, "mean_bond_length_angstrom": 2.612, "formation_energy_ev_per_atom": -0.032, "static_dielectric_constant": 28.148, "refractive_index": 4.366, "tauc_gap_ev": 0.731, "bulk_modulus_gpa": 20.593, "shear_modulus_gpa": 11.735, "electronic_dielectric_constant": 15.667, "hse06_gap_between_levels_at_gamma_ev": 0.696, "failures": [], "structure_from_the_learned_potential": {"cubic_cell_side_angstrom": 14.074, "positions_angstrom": {"Ge": [[4.994, 8.087, 2.926], [11.576, 1.113, 6.119], [4.104, 3.244, 5.039], [10.309, 12.788, 1.06], [5.46, 3.267, 7.143], [2.405, 10.901, 5.26], [10.071, 9.729, 4.926], [9.112, 0.467, 12.298], [2.228, 12.303, 11.841], [11.678, 12.091, 11.762], [5.282, 1.249, 4.017], [2.427, 6.739, 11.609], [0.913, 12.794, 3.424], [13.071, 2.854, 2.235], [7.29, 10.382, 0.168], [0.068, 9.782, 12.97], [3.501, 7.905, 7.033], [12.29, 7.178, 5.349], [8.439, 8.102, 3.47], [11.764, 1.162, 3.556], [9.216, 3.376, 8.254], [5.782, 0.579, 7.449], [11.71, 6.403, 1.356], [9.394, 5.123, 10.084], [4.053, 3.402, 0.942], [2.503, 3.339, 9.732], [1.692, 2.589, 4.653], [10.761, 14.03, 8.852], [0.082, 8.622, 6.336], [5.725, 13.536, 10.837], [6.647, 7.175, 12.021], [13.571, 2.941, 8.161], [13.082, 2.039, 10.501], [3.875, 9.711, 13.773], [10.284, 10.149, 8.507], [6.58, 4.745, 2.815], [7.707, 0.317, 3.642], [2.492, 0.879, 10.614], [1.57, 12.03, 1.107], [9.387, 9.215, 1.061], [1.074, 10.541, 8.906], [1.657, 6.997, 1.368], [4.71, 4.262, 9.259], [6.156, 3.031, 10.833], [5.725, 10.813, 5.473], [1.734, 0.981, 2.755], [13.469, 4.104, 12.44], [8.305, 3.872, 4.448], [11.074, 7.983, 11.897], [8.746, 12.404, 6.136]], "Se": [[1.313, 8.055, 8.407], [6.915, 6.927, 1.77], [6.52, 3.212, 1.008], [2.069, 4.243, 11.893], [4.251, 13.819, 5.484], [0.183, 12.535, 13.264], [3.95, 13.729, 9.017], [1.19, 9.603, 1.176], [3.615, 12.415, 13.946], [0.712, 1.986, 0.837], [11.332, 0.134, 13.349], [1.208, 4.579, 8.115], [12.53, 13.046, 2.935], [7.251, 1.209, 9.757], [6.356, 8.284, 5.051], [5.532, 10.294, 1.874], [4.159, 4.92, 3.3], [9.76, 7.047, 13.964], [10.996, 11.716, 6.565], [2.199, 9.756, 11.595], [3.916, 10.337, 7.325], [8.291, 11.971, 3.836], [0.198, 11.06, 6.48], [10.645, 2.02, 10.329], [11.083, 10.587, 14.008], [7.17, 11.316, 7.462], [4.023, 0.984, 1.965]], "Te": [[9.497, 1.635, 2.212], [7.568, 12.989, 0.216], [8.73, 7.715, 10.257], [8.618, 0.954, 6.083], [4.577, 1.547, 12.364], [10.186, 7.876, 6.919], [0.505, 1.098, 6.47], [2.044, 8.203, 4.598], [4.845, 6.799, 9.908], [11.483, 3.822, 6.699], [13.867, 6.819, 13.429], [9.979, 5.816, 3.741], [0.193, 4.591, 3.832], [12.204, 9.148, 3.487], [13.306, 13.539, 9.747], [11.936, 5.638, 10.62], [7.357, 5.041, 6.725], [8.029, 4.251, 12.203], [12.605, 9.859, 9.889], [9.233, 12.377, 10.555], [11.408, 3.838, 0.474], [6.048, 9.962, 11.949], [3.891, 6.707, 13.903]]}}, "structure_relaxed_by_dft": {"cubic_cell_side_angstrom": 14.063, "positions_angstrom": {"Ge": [[4.954, 8.109, 2.85], [11.568, 1.097, 6.088], [4.073, 3.283, 5.114], [10.229, 12.935, 1.148], [5.599, 3.254, 7.117], [2.533, 10.445, 5.118], [10.258, 9.563, 4.749], [8.979, 0.495, 12.285], [2.0, 12.384, 11.884], [11.71, 12.143, 11.93], [5.201, 1.286, 4.067], [2.43, 6.746, 11.515], [0.92, 12.86, 3.588], [13.023, 2.889, 2.145], [7.17, 10.487, 0.051], [0.105, 9.836, 13.351], [3.523, 7.539, 7.15], [12.326, 6.96, 5.455], [8.444, 8.226, 3.197], [11.79, 1.184, 3.533], [9.154, 3.406, 8.314], [5.619, 0.539, 7.498], [11.805, 6.502, 1.266], [9.446, 5.219, 10.085], [4.04, 3.337, 0.92], [2.571, 3.342, 9.6], [1.646, 2.675, 4.681], [10.772, 13.829, 8.844], [0.06, 8.449, 6.563], [5.572, 13.464, 10.997], [6.756, 7.225, 12.052], [13.588, 2.942, 8.106], [13.015, 2.089, 10.474], [3.829, 9.755, 13.728], [10.297, 10.135, 8.371], [6.578, 4.775, 2.79], [7.634, 0.453, 3.728], [2.386, 0.965, 10.674], [1.723, 12.147, 1.231], [9.219, 9.242, 0.851], [1.258, 10.474, 8.876], [1.671, 6.946, 1.324], [4.825, 4.252, 9.243], [6.179, 2.998, 10.881], [5.731, 10.797, 5.446], [1.703, 1.042, 2.793], [13.44, 4.131, 12.421], [8.28, 4.071, 4.53], [11.207, 8.112, 11.774], [8.693, 12.356, 6.034]], "Se": [[1.427, 7.938, 8.593], [6.843, 6.921, 1.614], [6.521, 3.163, 1.036], [1.976, 4.262, 11.76], [4.136, 13.811, 5.524], [0.109, 12.556, 13.567], [3.768, 13.604, 9.14], [1.579, 9.636, 1.405], [3.652, 12.474, 13.808], [0.721, 1.984, 0.799], [11.26, 0.215, 13.333], [1.294, 4.537, 7.918], [12.559, 13.031, 2.941], [7.146, 1.055, 9.838], [6.568, 8.37, 4.843], [5.481, 10.351, 1.808], [4.186, 4.953, 3.348], [9.789, 7.101, 13.865], [10.953, 11.535, 6.191], [2.021, 9.852, 11.661], [4.002, 10.025, 7.221], [8.057, 12.084, 3.743], [0.407, 10.895, 6.396], [10.571, 1.956, 10.112], [11.041, 10.604, 0.158], [7.228, 11.203, 7.444], [4.002, 0.915, 2.003]], "Te": [[9.466, 1.665, 2.259], [7.466, 13.098, 0.201], [8.786, 7.821, 10.221], [8.465, 0.904, 6.255], [4.506, 1.626, 12.433], [10.117, 7.865, 6.853], [0.397, 1.017, 6.383], [1.958, 7.725, 4.789], [4.938, 6.788, 9.982], [11.405, 3.799, 6.723], [13.904, 6.857, 13.378], [9.932, 5.985, 3.676], [0.156, 4.627, 3.763], [12.52, 8.978, 3.591], [13.336, 13.53, 9.86], [12.027, 5.705, 10.524], [7.22, 5.268, 6.674], [8.088, 4.253, 12.192], [12.656, 9.905, 9.677], [9.262, 12.307, 10.701], [11.309, 3.931, 0.446], [6.016, 9.958, 11.791], [3.898, 6.718, 13.835]]}}, "run_times": ["melt and quench on a learned NEP in LAMMPS, and an anneal on PET-MAD-S 1.6, 6 runs (100 atoms): 1,114 to 1,463 s each on 4 vCPUs (AMD EPYC).", "r²SCAN+rVV10 relaxation in VASP, 6 runs (100 atoms): 519 to 1,525 s each on 16 vCPUs (AMD EPYC, Intel Xeon).", "r²SCAN response to a field in VASP, 3 runs (100 atoms): 2,840 to 2,888 s each on 16 vCPUs (AMD EPYC).", "r²SCAN+rVV10 force constants in VASP, 3 runs (100 atoms): 472 to 791 s each on 16 vCPUs (AMD EPYC).", "r²SCAN+rVV10 elastic constants in VASP, 6 runs (100 atoms): 747 to 1,209 s each on 16 vCPUs (AMD EPYC, Intel Xeon).", "HSE06 levels in VASP, 4 runs (100 atoms): 190 to 231 s each on 16 vCPUs (AMD EPYC).", "r²SCAN optical spectrum in VASP, 4 runs (100 atoms): 424 to 553 s each on 16 vCPUs (AMD EPYC, Intel Xeon).", "r²SCAN response to a field in VASP, with no result: 4,460 s on 16 vCPUs (AMD EPYC)."]}